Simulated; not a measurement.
{"formula": "BaWO4", "space_group": "P2_1/c", "property": "Seebeck coefficient against doping and temperature", "of": {"carriers": "holes"}, "method": {"name": "Boltzmann equation at a constant relaxation time, on r²SCAN's bands with spin–orbit coupling", "program": "The DFT code and BoltzTraP2 26.3.1", "known_error": "In our only tests with gaps over 1 eV in r²SCAN, on three oxides and TiCoSb, whose gaps reach 2.2 eV, it fell short of all 14 measured coefficients, typically by a third. Our checks add no k-points between the lines that a note describes, so a value can occasionally be off by several times what they show, above all where many bands cross near an edge, as in a supercell."}, "notes": ["Each mass is that of one parabolic band with as many holes and the same conductivity or Seebeck coefficient.", "The values without an axis are for grains of all orientations side by side. In so low a symmetry the axes are the conductivity's principal ones, which are found anew at each doping and temperature.", "While one sign of carrier conducts, the coefficient depends on how the relaxation time changes with energy, and not on its length. The second set of values has scattering in proportion to the density of states, which in doped crystals missed measurements by more, nearly always falling short, and sometimes had the wrong sign.", "Doping only moves the Fermi level in the static crystal's bands, which is crude at 10²¹ per cm³. Phonon drag and polarons are left out, and whether the crystal can be so doped or so heated isn't calculated.", "The remaining notes are on the crystal's structure and ground state.", "A real form can lie above another if it is made at high pressure or temperature. DFT can also misrank two forms, as r²SCAN puts rutile above anatase, and hcp Co above bcc.", "In a wide-gap oxide of Ti, V, Nb, Ta, Mo or W, the gap in r²SCAN is typically 0 to 15% below the measured edge of absorption, by our tests."], "caution": "Some of these results are doubtful; see the notes after them.", "structure": {"cell": {"a": 7.513, "b": 7.168, "c": 14.758, "beta": 116.23}, "sites": [["Ba", "4e", -0.0002, 0.1539, 0.1574], ["Ba", "4e", 0.4969, 0.5633, 0.8536], ["W", "4e", 0.0112, 0.1563, 0.4186], ["W", "4e", 0.4269, 0.5546, 0.5838], ["O", "4e", 0.1237, 0.0736, 0.5746], ["O", "4e", 0.1437, 0.7515, 0.7056], ["O", "4e", 0.1606, 0.1358, 0.974], ["O", "4e", 0.1779, 0.0232, 0.3875], ["O", "4e", 0.2235, 0.7264, 0.5465], ["O", "4e", 0.3797, 0.0856, 0.1718], ["O", "4e", 0.374, 0.1885, 0.83], ["O", "4e", 0.4223, 0.635, 0.4464]], "relaxed_in": "r²SCAN", "starting_structure": "a calculated one from the Materials Project"}, "values": {"net_doping_per_cm3": [1e+18, 1e+19, 1e+20, 1e+21], "seebeck_coefficient_microvolt_per_K": {"300 K": [673, 475, 281, 112], "600 K": [776, 577, 380, 188], "900 K": [826, 627, 429, 234]}, "seebeck_coefficient_with_scattering_by_density_of_states_microvolt_per_K": {"300 K": [602, 403, 207, 26], "600 K": [708, 509, 311, 118], "900 K": [766, 568, 370, 174]}, "seebeck_coefficient_by_axis_microvolt_per_K": {"best conducting": {"300 K": [669, 471, 277, 110], "600 K": [773, 575, 377, 186], "900 K": [822, 624, 426, 230]}, "second": {"300 K": [677, 478, 284, 111], "600 K": [774, 576, 378, 186], "900 K": [828, 630, 432, 237]}, "third": {"300 K": [null, null, null, null], "600 K": [null, null, null, null], "900 K": [null, null, null, null]}}, "conductivity_over_relaxation_time_1e18_per_ohm_m_s": {"300 K": [0.0038, 0.037, 0.35, 2.3], "600 K": [0.0015, 0.015, 0.15, 1.2], "900 K": [0.00093, 0.0092, 0.092, 0.83]}, "conductivity_over_relaxation_time_by_axis_1e18_per_ohm_m_s": {"best conducting": {"300 K": [0.0053, 0.053, 0.5, 3.2], "600 K": [0.0021, 0.021, 0.21, 1.7], "900 K": [0.0013, 0.013, 0.12, 1.1]}, "second": {"300 K": [0.0041, 0.041, 0.39, 2.6], "600 K": [0.0017, 0.017, 0.16, 1.4], "900 K": [0.001, 0.01, 0.1, 0.91]}, "third": {"300 K": [null, null, null, null], "600 K": [null, null, null, null], "900 K": [null, null, null, null]}}, "fermi_level_below_the_valence_band_top_eV": {"300 K": [-0.15, -0.09, -0.03, 0.04], "600 K": [-0.38, -0.26, -0.14, -0.01], "900 K": [-0.62, -0.44, -0.26, -0.08]}, "conductivity_mass_in_electron_masses": {"300 K": [7.5, 7.5, 8.0, 12], "600 K": [19, 19, 19, 23], "900 K": [30, 30, 31, 34]}, "seebeck_mass_in_electron_masses": {"300 K": [4.0, 4.0, 4.1, 4.1], "600 K": [4.4, 4.4, 4.4, 4.3], "900 K": [4.4, 4.4, 4.4, 4.3]}, "highest_power_factor_over_relaxation_time_1e10_W_per_m_K2_s": {"300 K": 3.6, "600 K": 4.4, "900 K": 4.5}, "doping_at_that_power_factor_per_cm3": {"300 K": 4e+20, "600 K": 1e+21, "900 K": 1e+21}, "seebeck_coefficient_at_that_power_factor_microvolt_per_K": {"300 K": 182, "600 K": 191, "900 K": 234}, "gap_of_these_bands_eV": 4.06}, "ground_state": {"method": "r²SCAN", "program": "dft", "energy_above_hull_meV_per_atom": 35, "magnetic_order": "none"}, "notes_on_the_results": {"notes": ["The holes are so heavy that they may hop rather than move in bands, which the calculation assumes.", "The bands have a gap of 4.06 eV, against a gap of 4.11 eV without spin–orbit coupling.", "The sums count the calculated bands' states within 1.2 eV of the band edges, with BoltzTraP2's limit on the Fermi function's argument (fd._FD_XMAX) set to 60. For the second set, our script finds the mean squared velocity at each energy in bins of 0.005 meV, on up to eight randomly shifted k-meshes.", "BoltzTraP2 interpolated the bands from 205 k-points that symmetry leaves distinct, and misses further points near the edges by about 3 meV. The crystal's lattice planes lie up to 13.2 Å apart, so each k-point near a band edge was put on a line of 16 across the zone, at right angles to those planes. As a check, the sums were repeated with lines of half as many, and with a Fourier series that is smoother from one line to the next, each time with other random shifts. That changes the given tables of Seebeck coefficients and conductivities by 4% or less, with a coefficient's size taken as at least 86 μV/K and at most 500. Any that it changes by over 5%, or doesn't give, is null, as is an axis's coefficient wherever its conductivity is. So is any mass or power factor that rests on one, or itself changes by over 10%, or whose best doping isn't settled.", "The highest power factor is sought among the dopings of 10¹⁷ to 10²¹ per cm³ that give the coefficient the carriers' own sign, and leave the Fermi level within 0.5 eV of the gap. At 900 K it is still rising at one of those limits.", "The remaining notes are on the crystal's structure and ground state.", "The crystal lies 35 meV per atom above another structure of this formula, one from the Materials Project in space group I4_1/a."]}, "run_times": {"this_property": ["r²SCAN+SOC single point with band energies, 2 runs (48 atoms, 18 k-points): 2.4 min (bands at 22 k-points) and 3.0 min (bands at 45 k-points) on 16 vCPUs (Intel Xeon).", "r²SCAN+SOC single point with band energies, 2 runs (48 atoms, 18 k-points, bands at 92 k-points): 3.2 to 8.2 min each on 16 vCPUs (Intel Xeon).", "BoltzTraP2, band interpolation and Boltzmann transport, 3 runs (48 atoms, 51 bands): from 21 s (105 irreducible k-points) to 30 s (205 irreducible k-points) on 4 vCPUs (AMD EPYC), summing to 80 s.", "Together these used 4.6 vCPU-hours."]}}